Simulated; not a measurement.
{"formula": "PdCr(NH3)4O4", "space_group": "I4_1/amd", "property": "band gap under pressure", "method": {"name": "r²SCAN+rVV10, from cells of slightly less and more volume with the shape and atoms relaxed, at 0 K", "program": "dft", "known_error": "In our tests of r²SCAN on nine mostly stiff crystals without moments, the gap's dE/d ln V was on average 1.0 eV from the measured one and its dE/dP 7 meV per GPa, though a soft crystal's error per GPa can be many times that."}, "notes": ["Its molecules, chains or layers are only weakly bound to one another, so the modulus, and any slope per GPa, is rough.", "The remaining notes are on the crystal's structure and ground state.", "In a chromate or an alkali metal's vanadate, the gap in r²SCAN+rVV10 can be too wide, as four were by 15 to 23% in our tests."], "structure": {"origin_choice": 2, "cell": {"a": 7.256, "c": 15.15}, "sites": [["Pd", "4a", 0, 0.75, 0.125], ["Cr", "4b", 0, 0.25, 0.375], ["O", "16h", 0, 0.0646, 0.3127], ["N", "16h", 0, 0.031, 0.1265], ["H", "16h", 0, 0.0674, 0.1922], ["H", "32i", 0.1142, 0.0889, 0.0977]], "relaxed_in": "r²SCAN+rVV10", "starting_structure": "a measured one from the Crystallography Open Database"}, "values": {"gap_slope_with_pressure_meV_per_GPa": -91.3, "gap_slope_with_log_volume_eV": 3.04, "least_direct_gap_slope_with_log_volume_eV": 2.88, "hydrostatic_bulk_modulus_GPa": 33.3}, "ground_state": {"method": "r²SCAN+rVV10", "program": "dft", "energy_above_hull_meV_per_atom": 60, "band_gap_eV": 2.7, "magnetic_order": "none"}, "notes_on_the_results": {"notes": ["With 2% less and more volume (steps of 0.02 in ln V), and the shape and atoms relaxed, the pressure changes by +0.70 and −0.63 GPa, which is a bulk modulus of 33.3 GPa. Each 1% of volume changes a by 0.23% and c by 0.55%.", "The r²SCAN+rVV10 gap changes by −60 meV when squeezed and by +61 meV when stretched, so dE/d ln V is 3.04 eV and dE/dP is −91.3 meV per GPa.", "The least direct gap changes by −56 meV when squeezed and by +59 meV when stretched, so its dE/d ln V is 2.88 eV and its dE/dP is −86.7 meV per GPa."]}, "run_times": {"this_property": ["r²SCAN+rVV10 relaxation in a fixed cell, 5 runs (44 atoms, 5×5×5 k-mesh): from 12 s (1 step) to 30 s (6 steps) on 16 vCPUs (Intel Xeon), summing to 99 s.", "r²SCAN+rVV10 single point with band energies, 3 runs (44 atoms, 32 k-points): from 13 s (bands at 35 k-points) to 17 s (bands at 34 k-points) on 16 vCPUs (Intel Xeon), summing to 44 s.", "Together these used 38 vCPU-minutes."]}}